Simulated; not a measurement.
{"material": "amorphous SiO₂/largely crystalline HfO₂ with an oxide layer of 50% Dy and 50% Ra, at 3.6×10¹⁴ cations/cm²", "family": "thinner and thicker dipole layers between amorphous silica and largely crystalline hafnia", "design": {"dopant": "Ra", "codopant": "Dy", "share": 50, "cations": 4}, "added_cations_1e14_per_cm2": {"Dy": 1.81, "Ra": 1.81}, "method": "Learned potentials made this structure. NEP89 quenched the two films, and PET-MAD relaxed them, and then, with every mass set to 25 u, melted the middle of the stack at 5000 K, held it at 3200 K for 4.5 ps, cooled it to 1400 K in 9 ps and then to 100 K, and relaxed it. r²SCAN in our DFT code at 500 eV (PAW, Γ point, dipole correction) then relaxed it for up to 12 steps, towards 0.12 eV/Å. Atoms tagged 0 stayed where the potentials put them, and those tagged 2 moved as one body. The undoped stacks' and crystalline oxides' values were calculated beforehand in our DFT code, with the same PAW files. A threshold shift is the vacuum step of a blank, which is the same stack with a layer of HfO₂, less this stack's. The learned potential is poor for open 4f shells, so it melted Y in place of Dy, and only the DFT relaxation tells the two apart. There Dy is trivalent, with its 4f electrons held in the core, so their levels are left out of the gap. The blank's layer has as many cations as this one. What HSE06 adds to the blank is taken from a blank with eight. No cell was tested for whether bonds still join the silica to the hafnia.", "check_against_measurements": "At this dose the method failed its check. With La, Al and Y, mean shifts from the blank were 0.165 V off, where predicting no shift gives 0.166, though the three came out in the measured order. From the stack with no layer, which wasn't the check's zero, they were 0.05 V off. The measured values were interpolated or scaled from other doses, and the other elements and quantities are unchecked at this one. Measured with Dy alone, in other stacks: about −0.25 V from a 1 nm cap, of which an unknown share reached the interface (Van Elshocht et al., Journal of Vacuum Science and Technology B 27, 209, 2009). No measured shift was compared for Ra.", "limits": "There is no silicon channel, gate metal or fixed charge, and the layer was put at the interface by hand. The potentials have no explicit long-range electrostatics. PET-MAD's energies favour large dipoles more than r²SCAN's do, so it probably exaggerates differences between layers. The slab's free faces can set its gap. The melt's height is fixed by an assumed volume for each oxide, which the added thickness mostly repeats.", "note": "This is one small glass. Its step scatters from glass to glass by 0.6 to 1.2 V, depending on the layer, so only the mean of many is a prediction. A state's shares are as our DFT code divides it among the atoms, and another division would give other shares.", "caution": "Some of these results are doubtful; see the notes after them.", "zero_of_the_shifts": "The blank only adds HfO₂ to HfO₂, which should shift nothing, yet its vacuum step lies 0.21 ± 0.05 V from that of the stack with no layer, for an unknown cause. So the zero of these shifts is unsure by about that much, and those from the blank were mostly more negative than the measured ones.", "threshold_shift_of_all_cells_V": {"mean": -0.518, "standard_error": 0.079, "cells": 128, "mean_from_the_stack_with_no_layer": -0.305}, "r2SCAN": {"vacuum_step_hafnia_less_silica_eV": -0.542, "slab_gap_eV": 4.25, "highest_filled_state_shares": {"O": 0.95, "Si": 0.0, "Hf": 0.05, "Dy": 0.0, "Ra": 0.0}, "lowest_empty_state_shares": {"O": 0.59, "Si": 0.05, "Hf": 0.19, "Dy": 0.12, "Ra": 0.04}, "threshold_shift_V": -0.68, "largest_force_left_eV_per_angstrom": 0.06, "dopants": {"Dy": {"effective_coordination_number": 4.54, "oxygen_bond_angstrom": 2.233, "share_of_its_oxygens_on_Si": 0.0, "share_of_its_oxygens_on_Hf": 1.0}, "Ra": {"effective_coordination_number": 6.6, "oxygen_bond_angstrom": 2.859, "share_of_its_oxygens_on_Si": 0.07, "share_of_its_oxygens_on_Hf": 1.0}}, "Si_O_Si_bridges": 45, "oxygens_on_one_Si": 6, "O_O_bonds": 0}, "structure_from_the_learned_potentials": {"cell_angstrom": [10.5, 10.5, 28.0], "elements": "O O Si O Si O Si O O O O Si O Si O O Si O O O O O O Si O O O O Si O O O Si Si Si O O Si O O Si O Si O O Si Si O O Si O Si Si O Si Si O O O O O O O O O O O Si O O Si Si Hf O O Hf O Hf Hf O O O O O O Hf O Hf O O O O O Hf Hf O Hf Hf O O Hf Hf O O Hf Hf Hf O O Hf O Hf O O O O O O Hf Hf O O O Hf O Hf O O O O O O O O O O O O Hf O O O Hf Hf Dy O O Ra O O O Dy Ra", "tags": "111000110001001010101111110011110111101001001100010100001011100110110101222222112212222211212222122111211211212111222212121211211121111121121121111111111", "positions_angstrom": [[7.098, 2.73, 10.308], [3.364, 5.693, 10.101], [0.587, 6.907, 11.134], [10.055, 2.446, 8.899], [4.059, 4.326, 5.949], [10.076, 6.903, 7.74], [3.732, 6.315, 11.587], [8.208, 1.506, 12.383], [9.13, 8.247, 5.862], [6.52, 6.773, 7.703], [8.006, 0.011, 5.794], [4.515, 8.931, 10.421], [5.602, 4.932, 5.883], [1.937, 6.441, 5.641], [1.143, 7.397, 9.69], [5.473, 0.71, 6.531], [6.631, 5.431, 11.8], [7.048, 4.171, 7.935], [7.163, 6.913, 12.317], [9.766, 10.467, 7.647], [9.018, 0.391, 10.127], [5.394, 7.95, 9.551], [3.373, 9.671, 9.535], [3.038, 0.743, 9.324], [4.884, 3.777, 9.425], [9.501, 6.834, 11.34], [3.003, 5.303, 5.103], [2.064, 6.485, 7.266], [9.046, 0.262, 11.732], [7.194, 4.088, 12.538], [2.083, 3.538, 9.298], [5.067, 5.528, 12.063], [3.913, 1.186, 6.375], [8.26, 7.819, 11.439], [6.481, 3.946, 9.417], [5.379, 10.041, 11.243], [1.061, 8.072, 12.115], [9.46, 9.825, 6.157], [6.925, 5.305, 10.223], [7.665, 1.368, 7.988], [1.809, 9.397, 5.898], [7.924, 8.008, 9.872], [6.841, 5.403, 6.88], [6.835, 9.361, 7.907], [0.025, 0.307, 12.374], [0.865, 4.115, 12.409], [6.793, 7.977, 8.762], [0.389, 10.054, 5.373], [3.007, 0.001, 5.666], [4.594, 0.911, 11.72], [3.948, 2.685, 5.656], [3.439, 4.42, 9.052], [1.074, 7.456, 8.101], [0.328, 6.162, 5.336], [9.141, 1.09, 8.663], [9.542, 6.713, 6.214], [3.334, 0.473, 12.625], [3.537, 4.511, 7.429], [4.022, 1.539, 10.336], [5.633, 1.935, 12.4], [1.03, 5.392, 11.412], [3.166, 1.264, 7.821], [1.465, 8.93, 7.461], [0.592, 2.889, 11.365], [3.795, 7.955, 11.464], [2.218, 7.992, 5.136], [10.064, 4.238, 13.368], [7.061, 2.561, 11.936], [8.254, 5.712, 6.1], [1.518, 1.009, 9.815], [6.946, 0.243, 7.037], [0.917, 2.537, 9.825], [9.845, 8.793, 22.46], [2.842, 2.295, 20.891], [8.091, 4.699, 22.887], [8.094, 0.885, 21.372], [9.84, 2.298, 20.888], [4.592, 0.885, 21.375], [1.691, 9.798, 12.672], [5.998, 4.059, 17.9], [2.842, 7.543, 20.875], [1.093, 9.937, 22.892], [6.561, 1.282, 16.987], [8.097, 9.942, 22.893], [9.844, 5.016, 21.072], [6.344, 8.794, 22.464], [6.342, 10.27, 21.082], [1.095, 6.131, 21.355], [4.609, 5.597, 15.295], [8.068, 6.216, 19.195], [4.59, 9.941, 22.897], [0.33, 8.489, 17.444], [9.848, 7.544, 20.872], [2.844, 3.549, 22.473], [6.343, 3.552, 22.468], [8.091, 2.256, 22.844], [2.703, 2.146, 18.65], [9.842, 3.55, 22.47], [9.845, 10.27, 21.076], [7.912, 8.926, 15.733], [4.573, 5.459, 17.337], [9.904, 5.396, 14.962], [4.595, 2.254, 22.848], [4.724, 6.549, 19.076], [7.676, 10.184, 17.27], [1.094, 0.884, 21.37], [7.867, 4.937, 17.561], [0.778, 3.174, 18.249], [1.093, 7.495, 22.83], [9.838, 7.404, 18.72], [1.094, 4.693, 22.888], [2.619, 5.569, 14.709], [0.969, 6.758, 14.867], [7.969, 4.992, 15.56], [6.343, 5.017, 21.067], [8.096, 7.501, 22.826], [6.339, 2.296, 20.888], [2.845, 5.014, 21.074], [1.373, 5.04, 17.719], [8.094, 6.134, 21.353], [2.895, 6.309, 12.936], [4.595, 4.698, 22.889], [1.127, 4.399, 15.783], [2.843, 8.792, 22.463], [2.683, 1.098, 17.052], [6.391, 2.211, 18.665], [1.089, 2.25, 22.845], [1.125, 0.878, 19.291], [8.272, 8.72, 18.648], [3.218, 4.033, 18.008], [6.345, 7.547, 20.874], [1.398, 9.72, 14.544], [9.833, 5.826, 17.243], [6.47, 6.56, 17.096], [7.98, 0.902, 19.242], [8.421, 3.245, 18.364], [4.597, 7.5, 22.826], [8.425, 9.278, 12.124], [6.447, 7.71, 18.809], [2.843, 10.268, 21.079], [9.008, 7.045, 14.322], [5.808, 9.267, 17.88], [4.594, 6.133, 21.353], [9.835, 1.769, 18.68], [6.997, 6.996, 14.974], [9.54, 0.697, 17.017], [2.119, 3.892, 13.416], [2.909, 9.083, 18.11], [1.006, 6.294, 19.252], [4.572, 1.387, 19.206], [2.736, 6.316, 16.875], [10.229, 8.561, 15.366], [1.119, 1.806, 15.185]]}, "structure_after_r2SCAN": {"cell_angstrom": [10.5, 10.5, 28.0], "elements": "O O Si O Si O Si O O O O Si O Si O O Si O O O O O O Si O O O O Si O O O Si Si Si O O Si O O Si O Si O O Si Si O O Si O Si Si O Si Si O O O O O O O O O O O Si O O Si Si Hf O O Hf O Hf Hf O O O O O O Hf O Hf O O O O O Hf Hf O Hf Hf O O Hf Hf O O Hf Hf Hf O O Hf O Hf O O O O O O Hf Hf O O O Hf O Hf O O O O O O O O O O O O Hf O O O Hf Hf Dy O O Ra O O O Dy Ra", "tags": "111000110001001010101111110011110111101001001100010100001011100110110101222222112212222211212222122111211211212111222212121211211121111121121121111111111", "positions_angstrom": [[7.056, 2.697, 10.301], [3.356, 5.632, 10.149], [0.581, 6.868, 11.137], [10.055, 2.446, 8.899], [4.059, 4.326, 5.949], [10.076, 6.903, 7.74], [3.699, 6.261, 11.654], [8.119, 1.448, 12.364], [9.13, 8.247, 5.862], [6.52, 6.773, 7.703], [8.006, 0.011, 5.794], [4.485, 8.896, 10.446], [5.602, 4.932, 5.883], [1.937, 6.441, 5.641], [1.146, 7.346, 9.685], [5.473, 0.71, 6.531], [6.61, 5.407, 11.789], [7.048, 4.171, 7.935], [7.149, 6.886, 12.271], [9.766, 10.467, 7.647], [9.003, 0.382, 10.115], [5.409, 7.957, 9.571], [3.381, 9.644, 9.512], [3.02, 0.714, 9.324], [4.866, 3.723, 9.396], [9.495, 6.803, 11.329], [3.003, 5.303, 5.103], [2.064, 6.485, 7.266], [9.013, 0.244, 11.722], [7.159, 4.054, 12.523], [2.065, 3.522, 9.268], [5.056, 5.495, 12.101], [3.913, 1.186, 6.375], [8.251, 7.788, 11.42], [6.459, 3.918, 9.408], [5.304, 10.012, 11.3], [1.062, 8.043, 12.098], [9.46, 9.825, 6.157], [6.879, 5.281, 10.209], [7.665, 1.368, 7.988], [1.809, 9.397, 5.898], [7.948, 7.992, 9.843], [6.841, 5.403, 6.88], [6.835, 9.361, 7.907], [-0.015, 0.317, 12.371], [0.824, 4.058, 12.431], [6.793, 7.977, 8.762], [0.389, 10.054, 5.373], [3.007, 0.001, 5.666], [4.507, 0.876, 11.775], [3.948, 2.685, 5.656], [3.427, 4.395, 9.061], [1.074, 7.456, 8.101], [0.328, 6.162, 5.336], [9.141, 1.09, 8.663], [9.542, 6.713, 6.214], [3.254, 0.422, 12.684], [3.537, 4.511, 7.429], [3.956, 1.506, 10.378], [5.556, 1.927, 12.408], [1.026, 5.364, 11.463], [3.166, 1.264, 7.821], [1.465, 8.93, 7.461], [0.579, 2.866, 11.345], [3.767, 7.891, 11.46], [2.218, 7.992, 5.136], [10.004, 4.157, 13.359], [6.993, 2.526, 11.93], [8.254, 5.712, 6.1], [1.492, 0.984, 9.774], [6.946, 0.243, 7.037], [0.914, 2.518, 9.817], [9.695, 8.413, 22.568], [2.691, 1.916, 20.999], [7.94, 4.32, 22.995], [7.944, 0.506, 21.48], [9.689, 1.918, 20.996], [4.442, 0.506, 21.483], [1.593, 9.754, 12.758], [5.859, 3.692, 17.959], [2.692, 7.164, 20.983], [0.943, 9.558, 23.0], [6.387, 0.924, 17.106], [7.946, 9.562, 23.001], [9.693, 4.636, 21.18], [6.194, 8.414, 22.572], [6.192, 9.89, 21.191], [0.945, 5.751, 21.463], [4.499, 5.392, 15.399], [7.928, 5.807, 19.295], [4.44, 9.561, 23.006], [0.173, 8.109, 17.551], [9.698, 7.164, 20.98], [2.694, 3.169, 22.581], [6.192, 3.172, 22.576], [7.941, 1.876, 22.952], [2.564, 1.768, 18.732], [9.691, 3.17, 22.578], [9.694, 9.89, 21.184], [7.709, 8.596, 15.862], [4.432, 5.109, 17.442], [9.788, 5.197, 15.033], [4.444, 1.874, 22.956], [4.583, 6.171, 19.175], [7.488, 9.82, 17.412], [0.943, 0.505, 21.478], [7.732, 4.567, 17.624], [0.623, 2.77, 18.175], [0.943, 7.115, 22.939], [9.692, 7.014, 18.813], [0.943, 4.314, 22.996], [2.512, 5.428, 14.773], [0.843, 6.597, 14.928], [7.867, 4.68, 15.619], [6.193, 4.637, 21.175], [7.946, 7.122, 22.934], [6.188, 1.916, 20.996], [2.695, 4.634, 21.182], [1.244, 4.687, 17.783], [7.944, 5.754, 21.461], [2.908, 6.275, 13.039], [4.444, 4.318, 22.997], [1.027, 4.217, 15.808], [2.693, 8.412, 22.571], [2.582, 0.74, 17.159], [6.239, 1.859, 18.771], [0.939, 1.871, 22.953], [0.974, 0.528, 19.401], [8.125, 8.331, 18.759], [3.066, 3.68, 18.089], [6.195, 7.167, 20.982], [1.175, 9.574, 14.587], [9.689, 5.481, 17.317], [6.353, 6.194, 17.198], [7.829, 0.538, 19.346], [8.285, 2.874, 18.429], [4.447, 7.121, 22.934], [8.42, 9.247, 12.098], [6.317, 7.324, 18.925], [2.693, 9.889, 21.187], [8.858, 6.824, 14.438], [5.648, 8.885, 18.04], [4.444, 5.753, 21.462], [9.695, 1.39, 18.753], [6.833, 6.685, 15.095], [9.377, 0.293, 17.115], [2.075, 3.827, 13.428], [2.753, 8.657, 18.35], [0.852, 5.897, 19.351], [4.431, 1.029, 19.324], [2.608, 6.001, 16.999], [10.074, 8.374, 15.499], [0.984, 1.624, 15.358]]}, "notes_on_the_results": {"known_limit": "Where our DFT code holds a lanthanide's 4f shell in the core, it uses pslibrary's PAW files with an added f projector. That projector was set by agreement with VASP, so a repeat in VASP isn't wholly independent. "}, "run_times": ["melt and quench of 2 cells with the learned potential PET-MAD, 64 runs (153 atoms): 2,595 to 5,361 s each on 4 vCPUs (AMD EPYC, Intel Xeon).", "r²SCAN relaxation in our DFT code, 128 runs (153 atoms): 208 to 2,687 s each on 16 vCPUs (AMD EPYC, Intel Xeon).", "HSE06 single point in our DFT code, 4 runs (153 atoms): 413 to 945 s each on 16 vCPUs (AMD EPYC, Intel Xeon)."]}